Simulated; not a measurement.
{"formula": "Zn2Sn2Sb3As", "space_group": "C2", "property": "Raman spectrum", "method": {"name": "harmonic modes at Γ, from force constants by displacements in r²SCAN+rVV10, and Born charges and Raman tensors by perturbation theory in r²SCAN, with Placzek's formula for a powder's areas at 532 nm and 300 K, off resonance", "program": "The DFT code, with our own scripts for the modes, their symmetries and their areas", "known_error": "In our tests on 40 insulators, half of 110 measured Raman lines were met within 1.4%, and nine in ten within 7%."}, "notes": ["Strongest means of largest area. Widths aren't calculated, and a narrow line may stand taller.", "Only a few kinds of bond are examined in naming a mode's motion, so it may also stretch others.", "Stability away from Γ wasn't calculated.", "The remaining notes are on the crystal's structure and ground state.", "With spin–orbit coupling a gap in r²SCAN+rVV10 is usually too narrow, so it needn't be nearer the real one than the gap without."], "caution": "Some of these results are doubtful; see the notes after them.", "structure": {"cell": {"a": 13.814, "b": 6.173, "c": 6.169, "beta": 116.41}, "sites": [["Zn", "4c", 0.1188, 0, 0.8542], ["Sn", "4c", 0.1221, 0.5256, 0.3826], ["Sb", "2a", 0, 0.2395, 0], ["Sb", "4c", 0.2496, 0.2633, 0.7794], ["As", "2b", 0, 0.7847, 0.5]], "relaxed_in": "r²SCAN+rVV10", "starting_structure": "a calculated one from the Open Quantum Materials Database"}, "values": {"lines_allowed_by_symmetry": 21, "strongest_line_cm-1": null, "strongest_line_percent_of_area": null, "strongest_line_efficiency_1e-9_per_cm_per_sr": null, "total_efficiency_1e-9_per_cm_per_sr": null, "lines": [{"frequency_cm-1": 50, "symmetry": "B", "area_percent_of_strongest": null, "kinetic_energy_and_motion": "Sb 42%, Sn 28%, Zn 23%"}, {"frequency_cm-1": 50, "symmetry": "A", "area_percent_of_strongest": null, "kinetic_energy_and_motion": "Sb 42%, Sn 30%, Zn 21%"}, {"frequency_cm-1": 69, "symmetry": "B", "area_percent_of_strongest": null, "kinetic_energy_and_motion": "Sb 35%, Zn 29%, Sn 28%"}, {"frequency_cm-1": 72, "symmetry": "A", "area_percent_of_strongest": null, "kinetic_energy_and_motion": "Sb 54%, Zn 25%, Sn 21%"}, {"frequency_cm-1": 73, "symmetry": "A", "area_percent_of_strongest": null, "kinetic_energy_and_motion": "Sb 35%, Sn 33%, Zn 23%"}, {"frequency_cm-1": 74, "symmetry": "B", "area_percent_of_strongest": null, "kinetic_energy_and_motion": "Sb 32%, Sn 26%, Zn 25%"}, {"frequency_cm-1": 144, "symmetry": "B", "area_percent_of_strongest": null, "kinetic_energy_and_motion": "Sb 76%, As 18%"}, {"frequency_cm-1": 145, "symmetry": "A", "area_percent_of_strongest": null, "kinetic_energy_and_motion": "Sb 75%, As 18%"}, {"frequency_cm-1": 153, "symmetry": "A", "area_percent_of_strongest": null, "kinetic_energy_and_motion": "Zn 65%, Sn 34%"}, {"frequency_cm-1": 155, "symmetry": "B", "area_percent_of_strongest": null, "kinetic_energy_and_motion": "Zn 67%, Sn 33%; stretches Zn–Sb"}, {"frequency_cm-1": 160, "symmetry": "B", "area_percent_of_strongest": null, "kinetic_energy_and_motion": "Sb 76%"}, {"frequency_cm-1": 176, "symmetry": "A", "area_percent_of_strongest": null, "kinetic_energy_and_motion": "Sn 58%, Zn 33%"}, {"frequency_cm-1": 182, "symmetry": "B", "area_percent_of_strongest": null, "kinetic_energy_and_motion": "Sb 52%, Sn 47%"}, {"frequency_cm-1": 187, "symmetry": "A", "area_percent_of_strongest": null, "kinetic_energy_and_motion": "Sb 44%, Sn 27%, Zn 26%; stretches Zn–Sb"}, {"frequency_cm-1": 189, "symmetry": "A", "area_percent_of_strongest": null, "kinetic_energy_and_motion": "Sb 45%, Sn 35%, Zn 20%"}, {"frequency_cm-1": 192, "symmetry": "B", "area_percent_of_strongest": null, "kinetic_energy_and_motion": "Sb 43%, Zn 31%, Sn 22%; stretches Zn–Sb"}, {"frequency_cm-1": 195, "symmetry": "A", "area_percent_of_strongest": null, "kinetic_energy_and_motion": "Zn 45%, Sb 44%; stretches Zn–Sb"}, {"frequency_cm-1": 195, "symmetry": "B", "area_percent_of_strongest": null, "kinetic_energy_and_motion": "Sb 43%, Zn 38%; stretches Zn–Sb"}, {"frequency_cm-1": 213, "symmetry": "B", "area_percent_of_strongest": null, "kinetic_energy_and_motion": "As 61%, Sn 35%"}, {"frequency_cm-1": 219, "symmetry": "A", "area_percent_of_strongest": null, "kinetic_energy_and_motion": "As 54%, Zn 24%, Sn 16%; stretches Zn–As"}, {"frequency_cm-1": 228, "symmetry": "B", "area_percent_of_strongest": null, "kinetic_energy_and_motion": "As 50%, Zn 44%; stretches Zn–As"}], "optical_modes_by_where_symmetry_allows_them": {"Raman and infrared": "10A + 11B"}, "mean_electronic_permittivity": null}, "ground_state": {"method": "r²SCAN+rVV10", "program": "dft", "energy_above_hull_meV_per_atom": 11, "magnetic_order": "none"}, "notes_on_the_results": {"notes": ["In r²SCAN+rVV10 the crystal has almost no gap, so any laser would be in resonance.", "In r²SCAN+rVV10 the least direct gap is only 0.14 eV, under our limit of 0.3 eV, below which the response to a field may not be converged.", "In r²SCAN+rVV10 the least direct gap is only 0.14 eV, under our limit of 0.7 eV, below which a response of third order depends strongly on the gap, and may not be converged. So the lines' areas, the permittivity and any longitudinal frequency are unsettled, and nothing that rests on them counts as a value.", "Its lines under 50 cm⁻¹ aren't counted among the strongest, in the shares or in the efficiencies. They lie close to the laser's own line, and their areas go nearly as the inverse square of an unsure frequency. As calculated, and in percent of the strongest line above 50 cm⁻¹, those areas are 8 at 50 and 22 at 50 cm⁻¹.", "By the unsettled areas, the line of largest area above 50 cm⁻¹, at 213 cm⁻¹ and of symmetry B, has an efficiency of 88246 × 10⁻⁹ per cm and steradian, and 19% of the area of all the transverse lines above 50 cm⁻¹. Together, they have 452562 × 10⁻⁹ per cm and steradian.", "The line at 145 cm⁻¹ is 84% as strong as the strongest, so a small error could make them change places.", "In the vibration at 213 cm⁻¹, with the largest move of an atom taken as 0.1 Å, the first-order changes of length include −0.12 to +0.12 Å for Sn–As (2.65 Å long) and −0.03 to +0.03 Å for Sn–Sb (2.80 to 2.83 Å long, and changing most at 2.80).", "With a least direct gap of only 0.14 eV in r²SCAN+rVV10, the Raman strengths are rough, and in our test a gap of 1.2 eV gave ZnO the wrong strongest line. They grow fast as a gap narrows, so any error in the gap shows in them, and a laser of 2.33 eV that is near the real gap, or above it, gives other strengths, by resonance.", "Polar modes are given at their transverse frequencies, with only the Raman area that is scattered within about 15 cm⁻¹ of those. Their longitudinal and oblique waves scatter at other frequencies, up to 235 cm⁻¹, and are left out of the lines, the total and the shares.", "Spin–orbit coupling, which this spectrum leaves out, closes the crystal's calculated gap, and if it closes the real one these values don't hold.", "The remaining notes are on the crystal's structure and ground state.", "In r²SCAN+rVV10, a gap as narrow as this crystal's is often half the real one, or less."]}, "run_times": {"this_property": ["r²SCAN+rVV10 finite-difference Γ-point phonons with their ground state, 2 runs (8 atoms): 2.6 min (180 k-points) and 11 min (640 k-points) on 16 vCPUs (AMD EPYC).", "r²SCAN DFPT permittivity and Born charges with their ground state (8 atoms, 180 k-points, 600-point k-mesh for the density and further k-points of its own for the field's response): 6.0 min on 16 vCPUs (AMD EPYC).", "r²SCAN DFPT Raman tensors and χ⁽²⁾ with their ground state (8 atoms, 4×4×4 k-mesh, 8×8×8 k-mesh for the density and further k-points of its own for the field's response): 96 min on 16 vCPUs (AMD EPYC).", "Together these used 31 vCPU-hours."]}}